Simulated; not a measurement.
{"formula": "K3LaTh2Te6", "space_group": "C2/m", "property": "Bader charges", "method": {"name": "r²SCAN+rVV10, with Bader's analysis of the density", "program": "our DFT code", "known_error": "In our tests on over 100 crystals, our DFT code's and VASP's mean charges of an element differed by 0.01 e in the median, and by about 0.3 e at most, in perchlorates, where our DFT code's match a calculation with all the electrons."}, "notes": ["A Bader charge is not an oxidation state: in a salt it's usually smaller, and in an alloy it also counts how the atoms share the space.", "Our own script averages the atoms' charges, and gives any maximum of the density on a bond between two like atoms of a non-metal or metalloid to those atoms.", "Electrons between the atoms, as in an electride, count as an atom's unless the density has a maximum there.", "The values leave out spin–orbit coupling."], "values": {"mean_charges_e": {"K": 0.78, "La": 1.62, "Th": 1.91, "Te": -1.3}, "mean_basin_volumes_Å3": {"K": 22.0, "La": 24.6, "Th": 25.5, "Te": 49.5}}, "structure": {"cell": {"a": 7.834, "b": 13.576, "c": 8.648, "beta": 107.59}, "sites": [["K", "2a", 0, 0, 0], ["K", "4g", 0, 0.3362, 0], ["La", "2d", 0, 0.5, 0.5], ["Th", "4h", 0, 0.1672, 0.5], ["Te", "4i", 0.2333, 0, 0.723], ["Te", "8j", 0.2453, 0.3297, 0.7244]], "relaxed_in": "r²SCAN+rVV10", "starting_structure": "a calculated one from the Alexandria database"}, "ground_state": {"method": "r²SCAN+rVV10", "program": "our DFT code", "energy_above_hull_meV_per_atom": 34, "magnetic_order": "none"}, "run_times": {"this_property": ["Our DFT code, r²SCAN+rVV10 single point with Bader charges (12 atoms, 245 k-points): 58 s on 16 vCPUs (Intel Xeon)."]}}